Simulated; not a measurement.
{"formula": "Sc4NiRu2In", "space_group": "R-3m", "property": "plasma frequency and Fermi velocity", "method": {"name": "r²SCAN", "program": "The DFT code and BoltzTraP2 26.3.1", "known_error": "In our tests on 28 metals, its plasma frequencies missed the measured ones by 13% in the median and were mostly too high, most of all in the magnets Fe and FeSn, at 1.7 and 2.6 times the measured."}, "notes": ["BoltzTraP2 interpolated the bands from 396 irreducible k-points. The sums over the Fermi surface are at 300 K, without spin–orbit coupling. The plasma frequency is Drude's, unscreened. All electrons are taken to have one mean free path λ, which isn't calculated. Correlations that make electrons heavier are left out."], "values": {"plasma_frequency_eV": 3.78, "rms_fermi_velocity_1e5_m_per_s": 4.95, "resistivity_times_mean_free_path_1e-16_ohm_m2": 18.3, "lowest_plasma_frequency_eV": 3.6, "highest_plasma_frequency_eV": 3.87, "resistivity_times_mean_free_path_along_best_axis_1e-16_ohm_m2": 17.5, "resistivity_times_mean_free_path_along_worst_axis_1e-16_ohm_m2": 20.2}, "structure": {"cell": {"a": 4.615, "c": 22.728}, "sites": [["Sc", "6c", 0, 0, 0.117], ["Sc", "6c", 0, 0, 0.3695], ["Ni", "3a", 0, 0, 0], ["Ru", "6c", 0, 0, 0.2496], ["In", "3b", 0, 0, 0.5]], "relaxed_in": "r²SCAN", "starting_structure": "a calculated one from the Alexandria database"}, "ground_state": {"method": "r²SCAN", "program": "dft", "energy_above_hull_meV_per_atom": 82, "magnetic_order": "none"}, "notes_on_the_results": {"notes": ["The plasma frequency is 3.87 eV in the ab plane and 3.60 along c, with a root mean square of 3.78. On their own k-mesh, these sums have 0.39 states per eV and atom at the Fermi level.", "The resistivity times λ is 17.5 × 10⁻¹⁶ Ω m² in the ab plane and 20.2 along c, with a harmonic mean of 18.3."]}, "run_times": {"this_property": ["r²SCAN single point with band energies, 2 runs (8 atoms, 392 k-points): 18 s (bands at 58 k-points) and 28 s (bands at 144 k-points) on 4 vCPUs (Intel Xeon).", "r²SCAN single point with band energies, 3 runs (8 atoms, 392 k-points): from 10 s (bands at 396 k-points) to 14 s (bands at 320 k-points) on 16 vCPUs (AMD EPYC), summing to 37 s.", "BoltzTraP2, band interpolation and Boltzmann transport, 3 runs (8 atoms, 4 bands): from 3 s (58 irreducible k-points) to 5 s (396 irreducible k-points) on 4 vCPUs (Intel Xeon), summing to 12 s.", "Together these used 14 vCPU-minutes."]}}